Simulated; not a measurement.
{"material": "amorphous Ge₃₇Te₃₀S₁₉Se₁₄", "family": "selector and phase-change alloys", "design": {"base": "Ge", "second": "S", "second_percent": 19, "third": "Se", "third_percent": 14, "fourth": "Te", "fourth_percent": 30}, "nominal_atomic_percent": {"Ge": 37.0, "S": 19.0, "Se": 14.0, "Te": 30.0}, "method": "One cell of this glass, which learned potentials quenched from the melt and DFT then relaxed. One cell's values scatter about the glass's. The melts were cooled under a load, which was chosen to bring six trial glasses near their measured densities. So fast a quench leaves more disorder than a real glass has, and the composition may really crystallise or unmix. VASP then calculated the cells in r²SCAN+rVV10 at one k-point, without spin. A cell counts as relaxed if no force is over 0.15 eV/Å. A learned potential proposes how the ions follow a strain or a field, and directions in which it slides are pinned. That can leave one cell's modulus a fifth too high. The moduli are Voigt's averages, an upper bound. Neighbours are counted within 0.4 Å of the sum of their covalent radii but not across four-membered rings, and their means are over the atoms. The mean bond length averages each kind of bond's median. The formation energy is from the elements' crystals and molecules, whose runs had their own cutoff and k-meshes, with no correction. The electrons' responses are plain r²SCAN's. The spectrum is of independent electrons on a finer mesh, with the empty bands raised by HSE06's shift. Tauc's line is fitted where α is 100,000 to 400,000 per cm. The index is at 1550 nm, from that spectrum alone. The index leaves out the defects' absorption, below the Tauc gap or under 0.25 eV in r²SCAN. A nearly gapless cell's index can be a fifth from the others'.", "check_against_measurements": {"summary": "Against measurements on chalcogenide films and glasses, this method's mean error, and its root-mean-square error in a change, were: density 3% low and 4% (32 cases, and 1 with no value); Young's modulus 14% low and 20% (32 cases); index 7% high and 11% (18 cases); dielectric constant κ 4% high and 24% (8 cases, and 2 with no value); Tauc gap 22% low and 29% (27 cases). Over amorphous materials of all sorts, they were 1% high and 2% for 50 bond lengths, and 1% high and 13% for 53 coordination numbers. Between like materials the Tauc gap did no better than predicting no change. There were too few cases to judge dielectric constant κ. No formation energy or thermal conductivity was compared.", "properties": {"density": {"bar": "met", "least_change_taken_as_resolved": "10%"}, "Young's modulus": {"bar": "missed, with an error in a change of 20%, against a bar of 13% and 44% for predicting no change", "least_change_taken_as_resolved": "22%"}, "refractive index": {"bar": "missed, with an error in a change of 11%, against a bar of 3.5% and 22% for predicting no change", "least_change_taken_as_resolved": "13%"}, "mean bond length": {"bar": "missed, with an error in a change of 2.7% among films, against a bar of 2% and 22% for predicting no change", "least_change_taken_as_resolved": "4%"}, "mean coordination number": {"bar": "missed, with an error in a change of 13% (15% among films), against a bar of 10% and 69% for predicting no change", "least_change_taken_as_resolved": "17%"}}, "failed": {"Tauc gap, between like materials": "an error in a change of 29%, against a bar of 9% and 24% for predicting no change"}}, "atoms_in_the_cell": {"Ge": 37, "S": 19, "Se": 14, "Te": 30}, "density_g_per_cm3": 4.478, "youngs_modulus_gpa": 16.959, "mean_coordination": 2.74, "mean_bond_length_angstrom": 2.462, "formation_energy_ev_per_atom": -0.098, "bulk_modulus_gpa": 13.357, "shear_modulus_gpa": 6.581, "failures": [], "structure_from_the_learned_potential": {"cubic_cell_side_angstrom": 14.481, "positions_angstrom": {"Ge": [[2.927, 3.758, 13.585], [2.54, 0.531, 11.336], [12.519, 9.926, 5.56], [10.2, 0.503, 11.957], [5.728, 12.064, 4.673], [1.859, 6.694, 3.045], [14.078, 0.757, 3.103], [3.031, 0.155, 4.025], [8.753, 2.933, 1.824], [13.396, 11.967, 13.326], [0.193, 8.138, 12.362], [2.148, 3.152, 9.879], [10.923, 1.53, 6.567], [5.97, 10.87, 7.761], [14.275, 7.72, 9.092], [6.456, 3.199, 11.213], [1.805, 2.981, 5.045], [10.503, 6.055, 0.228], [6.528, 11.393, 10.686], [0.855, 14.217, 6.317], [12.413, 0.691, 0.113], [9.129, 6.473, 11.566], [7.095, 9.837, 2.384], [8.759, 3.35, 5.265], [1.136, 8.022, 5.893], [13.195, 3.911, 8.616], [8.792, 5.052, 8.317], [13.645, 6.548, 5.536], [10.565, 4.464, 11.574], [11.946, 13.739, 3.795], [5.897, 6.537, 9.874], [8.619, 10.261, 5.609], [6.602, 10.0, 13.787], [10.503, 13.703, 0.537], [3.926, 12.134, 12.71], [3.165, 10.194, 0.718], [0.256, 6.28, 14.191]], "S": [[5.788, 13.111, 11.922], [0.714, 1.773, 10.905], [5.28, 10.12, 3.637], [14.241, 1.679, 5.281], [4.389, 9.915, 13.012], [12.173, 1.374, 12.488], [12.199, 7.928, 4.548], [8.875, 0.081, 13.707], [1.353, 8.745, 3.779], [7.873, 10.144, 11.959], [4.482, 11.966, 6.535], [10.609, 4.041, 13.753], [1.436, 13.114, 4.229], [2.132, 7.025, 0.84], [7.851, 12.343, 5.358], [8.737, 1.912, 7.011], [9.935, 7.681, 13.246], [7.399, 2.657, 3.698], [7.513, 12.139, 8.83]], "Se": [[3.483, 12.639, 0.457], [12.341, 1.702, 8.488], [3.153, 0.91, 6.254], [6.395, 4.268, 8.886], [6.896, 8.995, 6.657], [11.089, 3.067, 4.791], [11.333, 13.717, 6.122], [0.633, 3.911, 14.326], [2.238, 1.959, 2.719], [9.738, 13.91, 2.733], [4.866, 10.039, 9.66], [7.315, 11.656, 0.837], [9.107, 9.298, 3.519], [1.032, 4.128, 7.999]], "Te": [[4.093, 5.918, 4.18], [6.778, 5.73, 12.37], [8.076, 5.753, 5.873], [8.994, 5.624, 2.265], [11.956, 5.794, 7.355], [11.088, 11.279, 14.296], [6.636, 7.886, 0.754], [12.709, 7.12, 1.119], [12.542, 2.617, 1.749], [12.7, 11.24, 3.381], [12.542, 8.581, 10.968], [0.101, 13.81, 0.266], [3.42, 7.074, 6.665], [9.185, 2.481, 10.529], [13.292, 12.701, 10.765], [6.604, 2.53, 0.232], [2.076, 12.462, 10.941], [14.446, 4.951, 3.653], [10.611, 10.281, 7.268], [4.747, 4.523, 0.846], [5.399, 14.11, 3.182], [3.017, 5.135, 11.346], [0.123, 9.962, 7.297], [4.112, 1.486, 9.497], [3.467, 1.226, 13.657], [10.59, 12.916, 10.392], [8.545, 7.641, 9.344], [13.118, 4.561, 11.105], [1.964, 8.646, 10.56], [0.473, 10.022, 14.225]]}}, "structure_relaxed_by_dft": {"cubic_cell_side_angstrom": 14.505, "positions_angstrom": {"Ge": [[2.845, 3.623, 13.66], [2.48, 0.443, 11.434], [12.629, 9.977, 5.56], [10.198, 0.524, 11.995], [5.813, 12.162, 4.666], [1.917, 6.585, 2.956], [14.21, 0.776, 3.108], [3.271, 0.331, 3.955], [8.669, 2.968, 1.931], [13.388, 11.91, 13.315], [0.183, 8.102, 12.354], [2.132, 2.968, 9.772], [10.756, 1.585, 6.557], [5.976, 11.019, 7.758], [14.317, 7.604, 9.094], [5.94, 3.444, 11.182], [1.866, 3.125, 5.01], [10.542, 6.058, 0.238], [6.462, 11.441, 10.725], [1.163, 14.302, 6.277], [12.4, 0.612, 0.177], [9.161, 6.45, 11.597], [7.242, 9.918, 2.414], [8.588, 3.445, 5.305], [1.293, 7.925, 5.883], [13.176, 3.925, 8.576], [8.585, 4.979, 8.437], [13.739, 6.567, 5.507], [10.547, 4.405, 11.613], [11.933, 13.932, 3.874], [5.949, 6.863, 9.862], [8.707, 10.38, 5.689], [6.594, 10.007, 13.851], [10.471, 13.659, 0.54], [3.889, 12.07, 12.84], [3.14, 10.088, 0.769], [0.209, 6.233, 14.146]], "S": [[5.738, 13.102, 12.057], [0.678, 1.681, 10.879], [5.417, 10.178, 3.671], [14.386, 1.695, 5.289], [4.355, 9.849, 13.072], [12.206, 1.298, 12.559], [12.357, 8.013, 4.487], [8.87, 0.086, 13.744], [1.489, 8.637, 3.757], [7.763, 10.093, 11.939], [4.495, 12.081, 6.492], [10.695, 4.033, 13.813], [1.818, 13.189, 4.227], [2.105, 6.96, 0.741], [7.907, 12.46, 5.462], [8.579, 2.022, 7.075], [10.011, 7.672, 13.257], [7.147, 2.966, 3.719], [7.485, 12.26, 8.913]], "Se": [[3.483, 12.535, 0.579], [12.265, 1.759, 8.434], [3.377, 1.099, 6.193], [6.097, 4.497, 8.849], [6.958, 9.119, 6.729], [10.871, 3.021, 4.674], [11.16, 13.792, 6.184], [0.56, 3.834, 14.29], [2.344, 2.112, 2.685], [9.692, 13.773, 2.738], [4.757, 10.22, 9.614], [7.347, 11.712, 0.818], [9.251, 9.454, 3.586], [1.021, 4.096, 7.974]], "Te": [[4.173, 5.683, 3.922], [6.737, 5.885, 12.371], [8.041, 5.865, 6.005], [9.042, 5.7, 2.297], [11.974, 5.791, 7.225], [11.043, 11.244, 14.227], [6.851, 7.91, 0.812], [12.753, 7.06, 1.162], [12.615, 2.568, 1.796], [13.015, 11.475, 3.554], [12.594, 8.593, 10.92], [0.023, 13.66, 0.392], [3.517, 6.783, 6.541], [9.071, 2.488, 10.664], [13.272, 12.671, 10.743], [6.533, 2.725, 0.198], [2.001, 12.39, 11.09], [14.474, 4.905, 3.607], [10.729, 10.285, 7.312], [4.684, 4.729, 0.718], [5.646, 14.231, 3.158], [3.247, 4.825, 11.324], [0.224, 9.868, 7.301], [4.093, 1.262, 9.513], [3.35, 1.096, 13.798], [10.574, 12.951, 10.418], [8.643, 7.666, 9.379], [13.117, 4.546, 11.077], [2.012, 8.433, 10.598], [0.415, 9.928, 14.284]]}}, "run_times": ["melt and quench on a learned NEP in LAMMPS, and an anneal on PET-MAD-S 1.6, 6 runs (100 atoms): 818 to 1,587 s each on 4 vCPUs (AMD EPYC, Intel Xeon).", "r²SCAN+rVV10 relaxation in VASP, 6 runs (100 atoms): 621 to 2,519 s each on 16 vCPUs (AMD EPYC, Intel Xeon).", "r²SCAN response to a field in VASP, 4 runs (100 atoms): 3,131 to 3,738 s each on 16 vCPUs (AMD EPYC).", "r²SCAN+rVV10 force constants in VASP, 4 runs (100 atoms): 487 to 947 s each on 16 vCPUs (AMD EPYC, Intel Xeon).", "r²SCAN+rVV10 elastic constants in VASP, 6 runs (100 atoms): 901 to 1,312 s each on 16 vCPUs (AMD EPYC).", "HSE06 levels in VASP, 4 runs (100 atoms): 191 to 265 s each on 16 vCPUs (AMD EPYC, Intel Xeon).", "r²SCAN optical spectrum in VASP, 4 runs (100 atoms): 448 to 1,110 s each on 16 vCPUs (AMD EPYC, Intel Xeon)."]}